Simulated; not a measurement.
{"subject": "ZnTe with N on 6.25% of the Te sites (1.1×10²¹ cm⁻³)", "series": ["Dopants on 6.25% of the Te sites of ZnTe (1.1×10²¹ cm⁻³)", "N on Te in ZnTe"], "host": {"name": "ZnTe", "space_group": "F-43m", "conventional_vectors_ang": {"a": [6.081, 0.0, 0.0], "b": [0.0, 6.081, 0.0], "c": [0.0, 0.0, 6.081]}, "about": "Its lattice was relaxed beforehand in our DFT code, with r²SCAN+rVV10.", "conduction_edge_at": "Γ", "valence_edge_at": "Γ"}, "cell": {"about": "One neutral dopant in a periodic cell with the undoped lattice, so the dopants form an ordered array, all of them substitutional, with no pairs, clusters or compensating defects. It doesn't show whether so much can be dissolved, or how much of it would be active in a real sample. In particular, one neutral dopant can't form a negative DX centre by taking another's electron.", "formula": "Zn16Te15N", "nearest_dopants_apart_ang": 10.5, "vectors_ang": [[-6.081, 6.081, 6.081], [6.081, -6.081, 6.081], [6.081, 6.081, -6.081]]}, "structure": {"method": "r²SCAN in VASP 6.6.1 (our patched build), on a k-mesh of 3×3×3, through Γ, with our own optimiser. PBEsol first relaxed 6 starts with no symmetry in a cell of 64 atoms: the dopant on its site, with its neighbours moved out or in, with a bond broken in either of two ways, and shaken. r²SCAN then relaxed the lowest few there, each with the symmetry that it nearly had, and the best once more with no symmetry and a bond stretched. The lowest, and up to three others that might be lower at this concentration, were then relaxed in this cell. A form with less symmetry is taken only if it's lower by about 0.03 eV. In r²SCAN, a dopant whose valence differs from the replaced atom's began with a moment, and unless one is given lost it, or was lower without it. A hybrid's own relaxation, which wasn't run, might trap a carrier that this leaves free.", "site": "Te site, beside 4 Zn", "point_group": "-43m", "keeps_the_site's_symmetry": true, "dopant's_move_ang": 0.0, "bonds_ang": ["Zn 1.988", "Zn 1.988", "Zn 1.988", "Zn 1.988"], "the_replaced_atom's_bonds_ang": ["Zn 2.633", "Zn 2.633", "Zn 2.633", "Zn 2.633"], "atoms_near_the_dopant_ang": ["N 0.000 0.000 0.000", "Zn -1.148 1.148 1.148", "Zn -1.148 -1.148 -1.148", "Zn 1.148 -1.148 1.148", "Zn 1.148 1.148 -1.148", "Te 0.026 -2.955 2.955", "Te 0.026 2.955 -2.955", "Te -2.955 0.026 2.955", "Te 2.955 2.955 -0.026", "Te 2.955 -0.026 2.955", "Te -2.955 2.955 0.026", "Te -0.026 2.955 2.955", "Te -0.026 -2.955 -2.955", "Te 2.955 0.026 -2.955", "Te 2.955 -2.955 0.026", "Te -2.955 -0.026 -2.955", "Te -2.955 -2.955 -0.026"]}, "lattice_strain": {"method": "r²SCAN in VASP 6.6.1 (our patched build): the doped cell's stress, less the undoped cell's and corrected for the plane waves' cutoff and the forces left on its atoms, over the host's stiffness. This is the strain that would free the cell, to first order, averaged over the dopant's orientations. It includes the free carriers' own effect. The bands below are at the undoped lattice, and the gap's further change is the undoped host's under this strain, in r²SCAN.", "known_error": "Against measured lattices, for 17 dopants in Si, Ge, diamond, GaAs, GaSb and two oxides, the median error in the strain over the dopants' density was 0.25 Å³, or 9%, with every sign right, which passed our check. In those oxides, Nb's in SrTiO₃ was 1% too large, and Sn's in In₂O₃ 37% too small. It has no layered host.", "mean_linear_strain_percent": -1.655, "linear_strain_over_the_dopants'_density_ang3": -14.89, "gap's_further_change_eV": 0.254}, "bands": {"method": "Each method is a self-consistent run in VASP 6.6.1 (our patched build) on the structure above, with a Gaussian smearing of 0.08 eV and no spin–orbit coupling. Our own script unfolds its orbitals by projecting them on the host's Bloch states. A doped cell's band edge is where most of the weight of the host's edge state has gone, so the dopant's own states may lie in the gap beyond it. Where the dopant splits degenerate states, an edge or valley is the mean of those that fold onto one k-point of the cell. Changes are from the same cell with no dopant, and an edge's own shift is against the mean potential at the cores of the host's atoms beyond the dopant's neighbours. A share on an atom is that of the weight within all the atoms' spheres. Carriers count as free where over half of their orbital (or 35%, if that gives a whole number of them) lies on the host's few states nearest the edge, or nearly all on its nearest dozen, and the edge itself holds some. Two filled orbitals that share one such state evenly count as one. The plane waves reach 430 eV, with the PAW files N_GW, Te_GW and Zn_GW. The undoped host's Fermi surface for that many carriers comes from fine k-meshes of its primitive cell, in the same method, at 0 K, and gives the rigid bands' values. The unfolded band's shift and slope at 4 pairs of k-points then give the values with the dopant, and those with the same carriers in a uniform background in its place. Those points lie away from the array's Bragg planes, on HSE06's surface for the nearest of 0.5, 1, 2 or 3 carriers in the cell. An ordered array also slows an orbital just by mixing in the host's states that it folds nearby, as a random alloy wouldn't. So the slope is divided by that which the same mixture of up to 14 of the nearest would have in the rigid bands. The Fermi level and the edges keep the array's repulsion between those states, except among nearly level ones, whose mean is taken. The optical mass is ne²/ε₀ωp², with ωp unscreened, so a measured plasma edge lies lower by about √ε∞. It has no enhancement by phonons. None of these functionals has the carriers' dynamical screening, which narrows a real doped crystal's gap, and only the hybrid has part of their exchange. The absorption edge is the lowest vertical transition that the carriers don't block, whether or not it's allowed, with no excitons or band tails. The band that holds no carriers is taken to shift as its edge does. The array folds host states near the valence edge onto each other, and the dopant's self-consistent potential mixes them. The scattering potential is the root-mean-square matrix element between those that first become nearly level, about 0.23 eV from the edge and 0.73 Å⁻¹ apart, times the cell's volume. Where a second band is nearly level at the same wavevector, the mean includes the element with it too, which may be zero by symmetry. In the Born approximation the rate of scattering between them goes as its square. It isn't a mobility, and says nothing of scattering between other states. It's left out where the dopant mixes them strongly with further levels.", "known_error": "The masses missed our check against measured plasma energies: for 10 pairs of host and dopant, HSE06's median error was 32%, and the meta-GGAs' 19 to 34%. In HSE06, Mo in In₂O₃ got no mass, and counts as a miss. P in Ge was within 1%, Sn in In₂O₃ about 10% too light, C in GaAs 45% too heavy, and Nb in SrTiO₃ 65% too light. Two labs' masses for Al in ZnO themselves differ by a factor of 1.8. The rise of the absorption edge, or of the Fermi level over the valence edge, missed our check: for 10 donors in oxides and GaN, HSE06's was always above the measured one, by a median of 0.24 eV, or 82%, and the meta-GGAs' by 0.23 to 0.29 eV. It had the right order in 39 of the 41 pairs of one lab's samples that differ by over 0.05 eV. The gap's narrowing by carriers missed our check: for Si in β-Ga₂O₃ and Zn in GaAs, HSE06 gave only about 12% of that inferred from measurements, and the meta-GGAs about 5%. In our tests on F in ZnO and Al in Si, a cutoff of 620 eV with finer grids moved the meta-GGAs' change of gap, Fermi level and mass by at most 1%. For Al in 54 atoms of Si, a finer k-mesh moved HSE06's by 3%, 1% and under 1%. The array's shape matters. For 147 dopants in two shapes of cell, scaled to one concentration, r²SCAN's change of gap differed by a median of 0.012 eV (28% of it), and for one in ten by over 0.04 eV, or more than its own size. Between two shapes of cell, for 120 donors and acceptors in r²SCAN, the dopant's effect on the Fermi level differed by a median of 0.006 eV (2% of its depth), and for one in ten by over 0.04 eV (9%). Its effect on the mass differed by under 4% of the mass for nine in ten. ", "HSE06, a screened hybrid": {"k_mesh": "2×2×2, shifted off Γ", "spin": "It was run without spin.", "outcome": "Each dopant gives 1 free hole to the host's valence band, or 1.1×10²¹ cm⁻³.", "undoped_gap_eV": 2.283, "gap_change_eV": -0.56, "conduction_edge": {"shift_eV": -0.557, "weight_kept_percent": 77, "on_the_dopant_percent": 5.8, "split_between": [{"shift_eV": -0.557, "weight_percent": 77}, {"shift_eV": 0.951, "weight_percent": 11}, {"shift_eV": 1.391, "weight_percent": 9}]}, "valence_edge": {"shift_eV": 0.003, "weight_kept_percent": 89, "on_the_dopant_percent": 2.3}, "next_valleys": [{"band": "conduction", "at": "L", "from_the_edge_when_undoped_eV": 0.398, "change_eV": 0.511}], "free_holes": {"with_the_dopant": {"fermi_level_below_the_valence_edge_eV": 0.206, "fermi_level_below_the_conduction_edge_eV": 1.929, "optical_mass_in_electron_masses": 0.559, "unscreened_plasma_energy_eV": 1.66}, "undoped_in_a_uniform_background": {"gap_change_eV": -0.01, "fermi_level_below_the_valence_edge_eV": 0.26, "absorption_edge's_rise_eV": 0.44, "optical_mass_in_electron_masses": 0.527, "unscreened_plasma_energy_eV": 1.71}, "undoped_with_rigid_bands": {"fermi_level_below_the_valence_edge_eV": 0.255, "absorption_edge's_rise_eV": 0.445, "optical_mass_in_electron_masses": 0.527, "unscreened_plasma_energy_eV": 1.71, "states_at_the_fermi_level_per_eV_cm3": 6.8e+21}}, "band_at_the_fermi_surface": {"slope_over_the_undoped_band's": 0.94, "at_each_pair_of_k_points": [0.94, 0.95, 0.94, 0.94], "with_only_the_seven_nearest_put_down_to_the_array": 0.94, "with_the_array's_own_slowing": 0.89, "weight_kept_percent": 81, "on_the_dopant_percent": 1.0, "mostly_in_its_shell": "p", "on_the_replaced_atom_when_undoped_percent": 5.3}, "scattering_potential_for_holes_eV_ang3": 90.0}, "r²SCAN, a meta-GGA": {"k_mesh": "6×6×6, shifted off Γ", "spin": "It was run without spin.", "outcome": "Each dopant gives 1 free hole to the host's valence band, or 1.1×10²¹ cm⁻³.", "undoped_gap_eV": 1.86, "gap_change_eV": -0.562, "conduction_edge": {"shift_eV": -0.593, "weight_kept_percent": 74, "on_the_dopant_percent": 6.2, "split_between": [{"shift_eV": -0.593, "weight_percent": 74}, {"shift_eV": 0.96, "weight_percent": 15}, {"shift_eV": 1.321, "weight_percent": 8}]}, "valence_edge": {"shift_eV": -0.03, "weight_kept_percent": 89, "on_the_dopant_percent": 2.7}, "next_valleys": [{"band": "conduction", "at": "L", "from_the_edge_when_undoped_eV": 0.355, "change_eV": null}], "free_holes": {"with_the_dopant": {"fermi_level_below_the_valence_edge_eV": 0.203, "fermi_level_below_the_conduction_edge_eV": 1.501, "optical_mass_in_electron_masses": 0.58, "unscreened_plasma_energy_eV": 1.63}, "undoped_in_a_uniform_background": {"gap_change_eV": 0.02, "fermi_level_below_the_valence_edge_eV": 0.25, "absorption_edge's_rise_eV": 0.457, "optical_mass_in_electron_masses": 0.541, "unscreened_plasma_energy_eV": 1.68}, "undoped_with_rigid_bands": {"fermi_level_below_the_valence_edge_eV": 0.252, "absorption_edge's_rise_eV": 0.438, "optical_mass_in_electron_masses": 0.536, "unscreened_plasma_energy_eV": 1.69, "states_at_the_fermi_level_per_eV_cm3": 7e+21}, "rigid_bands'_change_with_spin_orbit_coupling": {"optical_mass_percent": 22}}, "band_at_the_fermi_surface": {"slope_over_the_undoped_band's": 0.93, "at_each_pair_of_k_points": [0.93, 0.93, 0.92, 0.92], "with_only_the_seven_nearest_put_down_to_the_array": 0.92, "with_the_array's_own_slowing": 0.88, "weight_kept_percent": 83, "on_the_dopant_percent": 1.4, "mostly_in_its_shell": "p", "on_the_replaced_atom_when_undoped_percent": 5.2}, "scattering_potential_for_holes_eV_ang3": 75.0}, "TASK, a meta-GGA made for band gaps": {"k_mesh": "6×6×6, shifted off Γ", "spin": "It was run without spin.", "outcome": "Each dopant gives 1 free hole to the host's valence band, or 1.1×10²¹ cm⁻³.", "undoped_gap_eV": 2.618, "gap_change_eV": -0.63, "conduction_edge": {"shift_eV": -0.659, "weight_kept_percent": 71, "on_the_dopant_percent": 7.0, "split_between": [{"shift_eV": -0.659, "weight_percent": 71}, {"shift_eV": 1.042, "weight_percent": 24}]}, "valence_edge": {"shift_eV": -0.029, "weight_kept_percent": 89, "on_the_dopant_percent": 2.7}, "next_valleys": [{"band": "conduction", "at": "L", "from_the_edge_when_undoped_eV": 0.263, "change_eV": null}], "free_holes": {"with_the_dopant": {"fermi_level_below_the_valence_edge_eV": 0.211, "fermi_level_below_the_conduction_edge_eV": 2.199, "optical_mass_in_electron_masses": 0.576, "unscreened_plasma_energy_eV": 1.63}, "undoped_in_a_uniform_background": {"gap_change_eV": 0.024, "fermi_level_below_the_valence_edge_eV": 0.257, "absorption_edge's_rise_eV": 0.453, "optical_mass_in_electron_masses": 0.536, "unscreened_plasma_energy_eV": 1.69}, "undoped_with_rigid_bands": {"fermi_level_below_the_valence_edge_eV": 0.258, "absorption_edge's_rise_eV": 0.43, "optical_mass_in_electron_masses": 0.532, "unscreened_plasma_energy_eV": 1.7, "states_at_the_fermi_level_per_eV_cm3": 6.8e+21}}, "band_at_the_fermi_surface": {"slope_over_the_undoped_band's": 0.92, "at_each_pair_of_k_points": [0.92, 0.93, 0.92, 0.92], "with_only_the_seven_nearest_put_down_to_the_array": 0.92, "with_the_array's_own_slowing": 0.88, "weight_kept_percent": 84, "on_the_dopant_percent": 1.5, "mostly_in_its_shell": "p", "on_the_replaced_atom_when_undoped_percent": 5.1}, "scattering_potential_for_holes_eV_ang3": 72.0}, "LAK, a meta-GGA made for gaps and bonding": {"k_mesh": "6×6×6, shifted off Γ", "spin": "It was run without spin.", "outcome": "Each dopant gives 1 free hole to the host's valence band, or 1.1×10²¹ cm⁻³.", "undoped_gap_eV": 2.134, "gap_change_eV": -0.615, "conduction_edge": {"shift_eV": -0.636, "weight_kept_percent": 71, "on_the_dopant_percent": 6.2, "split_between": [{"shift_eV": -0.636, "weight_percent": 71}, {"shift_eV": 0.806, "weight_percent": 15}, {"shift_eV": 1.204, "weight_percent": 10}]}, "valence_edge": {"shift_eV": -0.021, "weight_kept_percent": 89, "on_the_dopant_percent": 2.8}, "next_valleys": [{"band": "conduction", "at": "L", "from_the_edge_when_undoped_eV": 0.256, "change_eV": null}], "free_holes": {"with_the_dopant": {"fermi_level_below_the_valence_edge_eV": 0.205, "fermi_level_below_the_conduction_edge_eV": 1.723, "optical_mass_in_electron_masses": 0.585, "unscreened_plasma_energy_eV": 1.62}, "undoped_in_a_uniform_background": {"gap_change_eV": 0.005, "fermi_level_below_the_valence_edge_eV": 0.251, "absorption_edge's_rise_eV": 0.44, "optical_mass_in_electron_masses": 0.546, "unscreened_plasma_energy_eV": 1.68}, "undoped_with_rigid_bands": {"fermi_level_below_the_valence_edge_eV": 0.252, "absorption_edge's_rise_eV": 0.437, "optical_mass_in_electron_masses": 0.542, "unscreened_plasma_energy_eV": 1.68, "states_at_the_fermi_level_per_eV_cm3": 7e+21}}, "band_at_the_fermi_surface": {"slope_over_the_undoped_band's": 0.93, "at_each_pair_of_k_points": [0.93, 0.94, 0.92, 0.92], "with_only_the_seven_nearest_put_down_to_the_array": 0.92, "with_the_array's_own_slowing": 0.88, "weight_kept_percent": 83, "on_the_dopant_percent": 1.5, "mostly_in_its_shell": "p", "on_the_replaced_atom_when_undoped_percent": 5.1}, "scattering_potential_for_holes_eV_ang3": 74.0}}, "run_times": ["PBEsol relaxation of a doped cell in VASP, 6 runs (64 atoms): 467 to 1,241 s each on 16 vCPUs (AMD EPYC, Intel Xeon).", "r²SCAN relaxation of a doped cell in VASP, 2 runs (64 atoms): 1,653 to 4,188 s each on 32 vCPUs (AMD EPYC).", "r²SCAN relaxation of a doped cell in VASP (32 atoms): 654 s on 16 vCPUs (AMD EPYC).", "r²SCAN bands of the doped cell in VASP (32 atoms): 718 s on 32 vCPUs (Intel Xeon).", "r²SCAN stress of the doped cell in VASP (32 atoms): 1,021 s on 16 vCPUs (AMD EPYC).", "r²SCAN stress of the undoped cell in VASP (32 atoms): 953 s on 16 vCPUs (AMD EPYC).", "r²SCAN bands of the undoped cell in VASP (32 atoms): 492 s on 32 vCPUs (AMD EPYC).", "r²SCAN bands of the undoped cell with carriers in a uniform background in VASP (32 atoms): 574 s on 32 vCPUs (AMD EPYC).", "TASK bands of the doped cell in VASP (32 atoms): 690 s on 32 vCPUs (Intel Xeon).", "TASK bands of the undoped cell in VASP (32 atoms): 635 s on 32 vCPUs (AMD EPYC).", "TASK bands of the undoped cell with carriers in a uniform background in VASP (32 atoms): 654 s on 32 vCPUs (AMD EPYC).", "LAK bands of the doped cell in VASP (32 atoms): 441 s on 32 vCPUs (AMD EPYC).", "LAK bands of the undoped cell in VASP (32 atoms): 545 s on 32 vCPUs (AMD EPYC).", "LAK bands of the undoped cell with carriers in a uniform background in VASP (32 atoms): 516 s on 32 vCPUs (Intel Xeon).", "HSE06 bands of the doped cell in VASP (32 atoms): 1,732 s on 32 vCPUs (Intel Xeon).", "HSE06 bands of the undoped cell in VASP (32 atoms): 2,771 s on 32 vCPUs (Intel Xeon).", "HSE06 bands of the undoped cell with carriers in a uniform background in VASP (32 atoms): 2,860 s on 32 vCPUs (AMD EPYC)."]}